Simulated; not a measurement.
{"formula": "Ba2GdInSe5", "space_group": "Cmc2_1", "property": "relaxed structure and ground state", "method": {"name": "vdW-DF3-opt2", "program": "VASP 6.6.1", "in_general": "The crystal is relaxed with density functional theory in VASP, a plane-wave PAW code, using vdW-DF3-opt2, a nonlocal van der Waals functional, with spin. DFT starts from a learned potential's guess (PET-MAD or PET-OMat) where that lies near the starting structure, and from the starting structure too where the guess goes far. A few collinear magnetic orders are tried wherever a moment survives, and the relaxation keeps the starting symmetry unless such an order lowers it. All this is at 0 K, for perfectly ordered crystals, without zero-point energy, spin–orbit coupling or a Hubbard U. VASP gives the energies, forces and stresses, and our own optimiser moves the atoms and the cell, with the stress corrected for the finite cutoff."}, "caution": "Some of these results are doubtful; see the notes after them.", "structure": {"cell": {"a": 4.29, "b": 18.762, "c": 13.241}, "sites": [["Ba", "4a", 0, 0.1171, 0], ["Ba", "4a", 0, 0.1323, 0.3687], ["Gd", "4a", 0, 0.2104, 0.6665], ["In", "4a", 0, 0.4504, 0.2441], ["Se", "4a", 0, 0.0489, 0.6278], ["Se", "4a", 0, 0.2912, 0.0239], ["Se", "4a", 0, 0.3136, 0.3171], ["Se", "4a", 0, 0.3585, 0.682], ["Se", "4a", 0, 0.494, 0.9196]], "relaxed_in": "vdW-DF3-opt2", "starting_structure": "a measured one from the Crystallography Open Database", "before_relaxation": {"space_group": "Cmc2_1", "cell": {"a": 4.269, "b": 18.79, "c": 13.269}, "sites": [["Ba", "4a", 0, 0.1166, 0], ["Ba", "4a", 0, 0.1319, 0.3678], ["Gd", "4a", 0, 0.2109, 0.664], ["In", "4a", 0, 0.4485, 0.2447], ["Se", "4a", 0, 0.0491, 0.6321], ["Se", "4a", 0, 0.2909, 0.0217], ["Se", "4a", 0, 0.3138, 0.314], ["Se", "4a", 0, 0.3581, 0.6814], ["Se", "4a", 0, 0.495, 0.9157]]}}, "values": {"volume_Å3_per_atom": 29.61, "density_g_per_cm3": 5.87, "formation_energy_eV_per_atom": -1.687, "band_gap_eV": 0.96, "least_direct_gap_eV": 0.96, "magnetic_order": "antiferromagnetic", "net_spin_moment_μB_per_formula_unit": 0.0, "largest_atomic_spin_moment_μB": 6.88}, "measured": ["Measured at 153 K: a = 4.269 Å, b = 18.790 Å and c = 13.269 Å (Yin et al., Inorganic Chemistry, 2012; COD 4329521). The relaxed volume is 0.1% larger. In the measured cell, the relaxed fractional coordinates put every atom within 0.07 Å of its measured place."], "notes_on_the_results": {"notes": ["Relaxed Ba₂GdInSe₅: space group Cmc2_1, 18 atoms in the primitive cell, 29.61 Å³ per atom, 5.87 g/cm³", "Neighbours: Ba1 and Ba2 have 8 Se at 3.26 to 3.77 Å. Gd has 6 Se at 2.79 to 3.07 Å [GdSe₆ octahedron, uneven bonds, angles 83 to 97°]. In has 4 Se (1 at 2.55, 2 at 2.64 and 1 at 2.74 Å) [InSe₄, with angles of 94, 102, 109 and 122°]. Se1 has 2 In at 2.64 Å (109° apart), 1 Gd at 3.07 Å and 2 Ba at 3.55 and 3.77 Å. Se2 has 2 Gd at 2.86 Å (97° apart) and 3 Ba (1 at 3.28 and 2 at 3.30 Å). Se3 has 1 In at 2.74 Å, 2 Gd at 2.96 Å and 3 Ba (1 at 3.47 and 2 at 3.49 Å). Se4 has 1 Gd at 2.79 Å and 4 Ba (2 at 3.26 and 2 at 3.28 Å). Se5 has 1 In at 2.55 Å and 4 Ba (2 at 3.27 and 2 at 3.33 Å). The shortest Gd–In distance is 3.84 Å.", "Formation energy: −1.687 eV per atom, from bcc Ba (space group Im-3m), hcp Gd (space group P6_3/mmc, antiferromagnetic in vdW-DF3-opt2, unlike the real metal), tetragonal In (space group I4/mmm) and trigonal Se (space group P3_121).", "Magnetism: undecided, since the lowest states are too close to rank with confidence. One has a net moment of 7.0 μB per formula unit, and the results here are for another, which is antiferromagnetic, with no net moment. Spins are parallel out to 4.29 Å, and opposed in all of the Gd–Gd pairs at 7.12 Å and in none at 8.58 Å. The spins form alternating (001) layers, 6.6 Å apart. The moments within atomic spheres, whose radii are about 0.4 of each atom's shortest bond and so grow with it, are Gd ±6.88 μB.", "No state is clearly lower than this one, of those found from seven collinear starts. On the structure relaxed from parallel spins, rougher runs with fewer k-points give the states these energies in meV per Gd, by the share of Gd–Gd pairs that are opposed: all at 4.29 Å, half at 7.12 Å and half at 9.62 Å, −2.4; none at 4.29 Å, all at 7.12 Å and all at 9.62 Å, −0.3; none at 4.29 Å, half at 7.12 Å and all at 9.62 Å, −0.3; this order (none at 4.29 Å, all at 7.12 Å and none at 9.62 Å), −0.2; parallel, 0. With the full k-points, and relaxed only where that promised a gain, this state lies 0.2 meV per Gd below parallel spins. Relaxing this order promised next to no gain, so its structure is the one to which the parallel start relaxed. The gap depends on the order: in vdW-DF3-opt2 and on the same k-points, the other state, with a net moment of 7.0 μB per formula unit, has a gap that is 0.07 eV narrower. The list leaves out further states, from −0.2 up.", "Band gap (vdW-DF3-opt2): 0.96 eV, direct, at Γ."]}, "run_times": {"this_calculation": ["VASP, vdW-DF3-opt2 single point, 14 runs (spin-polarised): from 2.5 min (18 atoms, 24 k-points, light settings) to 36 min (36 atoms, 40 k-points) on 32 vCPUs, summing to 2.1 h.", "The learned potential PET-OMat, finite-difference Hessian to precondition DFT's relaxation, 2 runs (18 atoms): 10 to 12 s each on 4 vCPUs (AMD EPYC).", "VASP, vdW-DF3-opt2 relaxation, 2 runs (18 atoms, spin-polarised): 8.7 min (10 k-points, 4 steps) and 31 min (20 k-points, 3 steps) on 32 vCPUs.", "VASP, vdW-DF3-opt2 single point with band energies (18 atoms, 80 k-points, bands at 93 k-points, spin-polarised): 36 min on 32 vCPUs (AMD EPYC).", "Together these used 109 vCPU-hours."]}}